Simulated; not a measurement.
{"formula": "CaZr(AsO4)2", "space_group": "I-4m2", "property": "surface energy and band edges", "of": {"face": "(3 1 0)", "terminations": ["O, with O at 0.84 Å, CaAsO (out of CaAsO2) at 1.24 Å and O at 1.68 Å beneath it as cut", "O (out of CaAsO2), with O at 0.78 Å, O at 1.00 Å, ZrAs at 1.16 Å and O at 1.55 Å beneath it as cut"]}, "method": {"name": "r²SCAN on a slab", "program": "dft"}, "notes": ["The cut isn't flat, but goes round some atoms.", "The cut breaks 5.9 Ca–O (2.28 Å) and 5.9 Zr–O (2.20 Å) bonds per nm², for the two new faces together.", "The slab's two sides differ, so its energy and stress are their means, and any pair of numbers is in the order of the terminations.", "The slab is bare and stoichiometric. A learned potential (PET-OMat) chose its cut.", "The remaining notes are on the crystal's structure and ground state.", "The gap in r²SCAN is typically 20 to 30% too narrow, by our tests."], "caution": "Some of these results are doubtful; see the notes after them.", "structure": {"cell": {"a": 6.945, "c": 6.153}, "sites": [["Ca", "2a", 0, 0, 0], ["Zr", "2c", 0, 0.5, 0.25], ["As", "2b", 0, 0, 0.5], ["As", "2d", 0, 0.5, 0.75], ["O", "8i", 0.1916, 0, 0.6693], ["O", "8i", 0.3234, 0, 0.0622]], "relaxed_in": "r²SCAN", "starting_structure": "a calculated one, made by putting other elements into a structure from the Materials Project or the Crystallography Open Database and relaxing it with the learned potential PET-OMat", "slab": {"atoms": 96, "thickness_A": 17.6, "surface_cell": {"a": 6.15, "b": 11.4, "gamma": 105.7}}}, "values": {"mean_surface_energy_J_per_m2": null, "ionisation_energy_eV": null, "electron_affinity_eV": null}, "ground_state": {"method": "r²SCAN", "program": "dft", "energy_above_hull_meV_per_atom": 9, "magnetic_order": "none"}, "notes_on_the_results": {"notes": ["As cut, the slab has an electric field inside, from a polar cut or from charge that passes between its sides, and it wasn't relaxed. Another termination of this face needn't have one. Such a field tilts a slab's levels, and makes its energy depend on its thickness. So its figures are unreliable, and none is given as a value."], "on_the_method": {"known_error": "None applies, since it gives no value."}}, "run_times": {"this_property": ["The learned potential PET-OMat, first guess at the structure, which DFT may not use (12 atoms): 6 s on 4 vCPUs (AMD EPYC).", "The learned potential PET-OMat, screening and relaxations of candidate slabs, 4 runs (at most 128 atoms): from 3.9 min (1 face) to 13 min (13 faces) on 16 vCPUs (AMD EPYC), summing to 28 min.", "r²SCAN relaxation in a fixed cell (36 atoms, 9 k-points, cell with vacuum, 5 steps): 54 s on 4 vCPUs (Intel Xeon Platinum 8488C).", "r²SCAN single point, 2 runs: 10 s (12 atoms, 84 k-points) and 3.1 min (36 atoms, 12 k-points, cell with vacuum) on 4 vCPUs (AMD EPYC).", "r²SCAN relaxation in a fixed cell, 5 runs (cell with vacuum): from 22 s (60 atoms, 9 k-points, 5 steps) to 71 s (144 atoms, 4 k-points, 6 steps) on 16 vCPUs (AMD EPYC), summing to 3.8 min.", "r²SCAN single point, 9 runs: from 21 s (60 atoms, 12 k-points, cell with vacuum) to 5.3 min (96 atoms, 45 k-points, cell with vacuum) on 16 vCPUs (AMD EPYC), summing to 11 min.", "r²SCAN single point, 5 runs: from 14 s (12 atoms, 88 k-points) to 37 s (48 atoms, 6 k-points, cell with vacuum) on 4 vCPUs (AMD EPYC), summing to 1.9 min.", "r²SCAN single point with band energies, 3 runs (cell with vacuum): from 55 s (60 atoms, 12 k-points, bands at 16 k-points) to 2.9 min (144 atoms, 6 k-points, bands at 12 k-points) on 16 vCPUs (AMD EPYC), summing to 4.8 min.", "r²SCAN single point with band energies, 2 runs (12 atoms, bands at 1 k-point): 6 s (32 k-points) and 6 s (45 k-points) on 4 vCPUs (AMD EPYC).", "HSE06 single point with band energies (12 atoms, 32 k-points, bands at 3 k-points): 20 s on 16 vCPUs (AMD EPYC).", "HSE06 single point, 3 runs (cell with vacuum): from 20 s (36 atoms, 4 k-points) to 3.3 min (96 atoms, 4 k-points) on 16 vCPUs (AMD EPYC), summing to 4.9 min.", "Together these used 14 vCPU-hours.", "These runs were for 4 cuts of its faces together."]}}